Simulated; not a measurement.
{"formula": "BaAsSe2", "space_group": "C2", "property": "Seebeck coefficient against doping and temperature", "of": {"carriers": "holes"}, "method": {"name": "Boltzmann equation at a constant relaxation time, on HSE06's bands with spin–orbit coupling, as our own script fitted them to its levels and r²SCAN's", "program": "The DFT code and BoltzTraP2 26.3.1", "known_error": "In our only tests with gaps over 1 eV in r²SCAN, on three oxides and TiCoSb, whose gaps reach 2.2 eV, it fell short of all 14 measured coefficients, typically by a third."}, "notes": ["BoltzTraP2 interpolated the bands from 527 k-points that symmetry leaves distinct, and misses further points near the edges by about 2 meV.", "Each mass is that of one parabolic band with as many holes and the same conductivity or Seebeck coefficient.", "The values without an axis are for grains of all orientations side by side. In so low a symmetry the axes are the conductivity's principal ones, which are found anew at each doping and temperature.", "While one sign of carrier conducts, the coefficient depends on how the relaxation time changes with energy, and not on its length. The second set of values has scattering in proportion to the density of states, which in doped crystals missed measurements by more, nearly always falling short, and sometimes had the wrong sign.", "The highest power factor is sought among the dopings of 10¹⁷ to 10²¹ per cm³ that give the coefficient the carriers' own sign, and leave the Fermi level within 0.5 eV of the gap.", "Doping only moves the Fermi level in the static crystal's bands, which is crude at 10²¹ per cm³. Phonon drag and polarons are left out, and whether the crystal can be so doped or so heated isn't calculated.", "The remaining notes are on the crystal's structure and ground state.", "The gap in r²SCAN+rVV10 is typically 20 to 30% too narrow, by our tests."], "values": {"net_doping_per_cm3": [1e+18, 1e+19, 1e+20, 1e+21], "seebeck_coefficient_microvolt_per_K": {"300 K": [586, 393, 231, 97], "600 K": [717, 519, 325, 140], "900 K": [759, 561, 363, 168]}, "seebeck_coefficient_with_scattering_by_density_of_states_microvolt_per_K": {"300 K": [445, 251, 84, 43], "600 K": [592, 395, 207, 72], "900 K": [671, 473, 279, 109]}, "seebeck_coefficient_by_axis_microvolt_per_K": {"best conducting": {"300 K": [584, 391, 228, 94], "600 K": [714, 516, 321, 137], "900 K": [755, 557, 359, 164]}, "second": {"300 K": [567, 374, 214, 91], "600 K": [706, 508, 314, 135], "900 K": [752, 554, 357, 164]}, "third": {"300 K": [654, 460, 289, 119], "600 K": [755, 556, 359, 161], "900 K": [786, 587, 389, 190]}}, "conductivity_over_relaxation_time_1e18_per_ohm_m_s": {"300 K": [0.036, 0.35, 3.3, 26], "600 K": [0.025, 0.25, 2.5, 21], "900 K": [0.019, 0.19, 1.9, 16]}, "conductivity_over_relaxation_time_by_axis_1e18_per_ohm_m_s": {"best conducting": {"300 K": [0.072, 0.71, 6.7, 51], "600 K": [0.05, 0.5, 4.9, 40], "900 K": [0.037, 0.37, 3.6, 31]}, "second": {"300 K": [0.026, 0.26, 2.3, 16], "600 K": [0.016, 0.16, 1.6, 12], "900 K": [0.012, 0.12, 1.1, 9.7]}, "third": {"300 K": [0.0089, 0.09, 0.97, 11], "600 K": [0.0098, 0.098, 0.99, 9.6], "900 K": [0.0085, 0.085, 0.85, 8.0]}}, "fermi_level_below_the_valence_band_top_eV": {"300 K": [-0.09, -0.03, 0.04, 0.13], "600 K": [-0.28, -0.16, -0.04, 0.1], "900 K": [-0.5, -0.32, -0.14, 0.06]}, "conductivity_mass_in_electron_masses": {"300 K": [0.79, 0.8, 0.86, 1.1], "600 K": [1.1, 1.1, 1.1, 1.4], "900 K": [1.5, 1.5, 1.5, 1.7]}, "seebeck_mass_in_electron_masses": {"300 K": [2.0, 2.1, 2.7, 3.5], "600 K": [2.8, 2.8, 2.9, 2.8], "900 K": [2.6, 2.6, 2.6, 2.4]}, "highest_power_factor_over_relaxation_time_1e10_W_per_m_K2_s": {"300 K": 28, "600 K": 44, "900 K": 47}, "doping_at_that_power_factor_per_cm3": {"300 K": 5e+20, "600 K": 6e+20, "900 K": 8e+20}, "seebeck_coefficient_at_that_power_factor_microvolt_per_K": {"300 K": 135, "600 K": 177, "900 K": 191}, "gap_of_these_bands_eV": 1.9}, "structure": {"cell": {"a": 12.463, "b": 6.481, "c": 6.125, "beta": 91.24}, "sites": [["Ba", "4c", 0.1818, 0, 0.2499], ["As", "4c", 0.0172, 0.5357, 0.6987], ["Se", "4c", 0.0799, 0.879, 0.7483], ["Se", "4c", 0.1743, 0.5029, 0.2437]], "relaxed_in": "r²SCAN+rVV10", "starting_structure": "a calculated one from the Alexandria database"}, "ground_state": {"method": "r²SCAN+rVV10", "program": "dft", "energy_above_hull_meV_per_atom": 77, "magnetic_order": "none"}, "notes_on_the_results": {"notes": ["The bands are r²SCAN's, corrected by a fit to HSE06's own levels at 38 k-points. Near the edges the fit misses a point that is left out of it by about 6 meV, on average.", "The bands have a gap of 1.90 eV, against a gap of 1.43 eV in r²SCAN with spin–orbit coupling.", "Within 0.3 eV of their top, the valence bands have maxima at Γ (one valley), at the zone-boundary point k = (0.5, 0.5, 0) (2 valleys, 0.06 eV lower) and at a point near k = (0.72, 0, 0.33) (2 valleys, in one spin–orbit branch, 0.09 eV lower). Here k is in the reciprocal axes of the conventional cell. Valleys with a barrier of under 15 meV between them count as one. Where the coupling parts the spins, a valley that is named for a point may lie beside it."]}, "run_times": {"this_property": ["r²SCAN single point, 2 runs (8 atoms): 10 s (48 k-points) and 18 s (144 k-points) on 4 vCPUs (AMD EPYC).", "r²SCAN single point with band energies, 2 runs (8 atoms, 48 k-points): 26 s (bands at 55 k-points) and 41 s (bands at 92 k-points) on 4 vCPUs (AMD EPYC).", "r²SCAN+SOC single point with band energies, 8 runs (8 atoms, 48 k-points): from 11 s (bands at 36 k-points) to 2.0 min (bands at 132 k-points) on 16 vCPUs, summing to 6.7 min.", "Gaussian-process model of a hybrid's correction to the bands, 3 runs: 3 s each on 4 vCPUs (AMD EPYC), summing to 9 s.", "HSE06+SOC single point with band energies, 2 runs (8 atoms, 18 k-points, light settings): 79 s (bands at 12 k-points) and 6.0 min (bands at 18 k-points) on 16 vCPUs.", "BoltzTraP2, band interpolation and Boltzmann transport (8 atoms, 16 bands, 527 irreducible k-points): 4 s on 4 vCPUs (AMD EPYC).", "BoltzTraP2, band interpolation and search for valleys (8 atoms, 16 bands, 527 irreducible k-points): 2 s on 4 vCPUs (AMD EPYC).", "Together these used 3.9 vCPU-hours."]}}